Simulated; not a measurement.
{"material": "amorphous Nb₀.₇Mg₀.₃O₂.₀₅ on monolayer MoS₂", "family": "amorphous insulators on monolayer channels", "design": {"channel": "MoS2", "host": "Nb", "guest": "Mg", "share": 0.3, "nitrogen": 0}, "what": "one periodic stack of amorphous Nb₀.₇Mg₀.₃O₂.₀₅ and monolayer MoS₂, with two interfaces", "formula": "Mg11Mo12Nb26H8O80S24", "method": "A stack is periodic, with one perfect trigonal prismatic sheet of 12 formula units between the two faces of a film of the insulator. The film was melted and quenched alone by the learned potential PET-MAD, with every mass set to 25 u, and four hydrogens on each face, which extra anions balance (two H₂O in an oxide). Restraints kept it within 21 Å, the anions apart, and each hydrogen on an anion near its face. That potential, with D3's dispersion, laid the sheet on the film and set the stack's height. Then r²SCAN+rVV10 relaxed its atoms for up to about eight steps at Γ, and r²SCAN at one other k-point lined up the sheet and the film's middle by the potentials at their atoms. The insulator's edges are medians over 6 cells of the glass alone, which PET-MAD quenched and r²SCAN relaxed. They are from PBE0 with 1/ε∞ of exact exchange, in one snapshot of PET-MAD's zero-point and 300 K vibrations. The sheet is cut from the 2H crystal, as r²SCAN+rVV10 relaxes that. Its edges are the free sheet's in HSE06, each moved as spin–orbit coupling moves r²SCAN's. The code is our DFT code, but for the crystal, the spin–orbit shifts and the glass's ε∞, which are VASP's.", "check_against_measurements": {"summary": "This method failed its check, against 20 barriers for holes by photoemission on MoS₂ and WS₂ of one or more layers. A change of insulator was 1.31 eV off (root mean square), where 0.5 was allowed and predicting no change gives 1.28. The values were 1.0 eV off, and the worst, one each of TiO₂ and ZnO, 2.5 eV. Three changes of channel on silica were 0.95 eV off, against 0.57. Six conduction edges by internal photoemission were from 0.4 eV too low to 1.4 eV too high. These figures are from before hydrogen was tethered to the anions in the melt. The channel's gap, which the barrier for electrons subtracts, is unchecked, as are the density, the permittivity and the bonds.", "properties": {}}, "caveats": ["The barriers rest on the dipoles of the film's faces, which the potential and the assumed amount of hydrogen set, and the standard errors leave that out. The potential feels no long-range field, and nothing keeps a film unpolarised. So a stack's barriers are for the film's middle, between faces whose own can differ by 2 eV. An insulator that is grown on a sheet may meet it quite differently, and its screening of the sheet's gap isn't included.", "A stack has a gap if r²SCAN gives it over 0.3 eV at its one k-point. The others are averaged in, and the mean is unsound if they are the majority.", "By our own rule, a cell is partly crystallised if its cations' strongest Bragg peak is over half a perfect crystal's. Glassy ones have 0.15 to 0.4 of it, and some lie between.", "The hybrid's gaps of these glasses can miss those of real films by about 2 eV either way. Silica's is 9.9 eV against a measured 8.9 (Afanas'ev and Stesmans, 2000).", "The quick quench leaves defects in some films, such as molecules of water, or silicon with under four anions."], "this_stack": {"electron_barrier_ev": 1.398, "hole_barrier_ev": 2.06, "r2scan_gap_at_one_k_point_ev": 2.133}, "mean_of_all_stacks": {"electron_barrier_ev": 1.201, "hole_barrier_ev": 2.256, "percent_with_a_gap": 100.0}, "partly_crystallised": false, "strongest_bragg_peak_of_the_cations": 0.217, "closest_pair_across_without_hydrogen": {"atoms": "S–O", "angstrom": 2.98}, "hydrogens_on_no_anion": 0, "oxygens_with_two_or_more_hydrogens": 1, "quench_ps": 14.4, "structure_from_learned_potential": {"lattice_angstrom": [[11.0, 0.0, 0.0], [-5.5, 9.526, 0.0], [0.0, 0.0, 24.924]], "sites_fractional": [["Mo", 0.1759, 0.667, 0.0635], ["S", 0.8436, 0.335, 0.0], ["S", 0.8434, 0.3371, 0.1241], ["Mo", 0.3425, 0.0003, 0.0635], ["S", 0.0112, 0.669, 0.0006], ["S", 0.009, 0.6674, 0.1254], ["Mo", 0.1767, 0.1677, 0.063], ["S", 0.8435, 0.834, 0.0008], ["S", 0.843, 0.8343, 0.1254], ["Mo", 0.3433, 0.5013, 0.063], ["S", 0.0102, 0.1674, 0.0006], ["S", 0.0101, 0.1683, 0.1252], ["Mo", 0.5107, 0.8338, 0.0636], ["S", 0.1773, 0.5018, 0.0007], ["S", 0.1765, 0.5008, 0.1255], ["Mo", 0.5095, 0.3346, 0.0628], ["S", 0.1766, 0.0009, 0.001], ["S", 0.1762, 0.0014, 0.1257], ["Mo", 0.6763, 0.6675, 0.0631], ["S", 0.3428, 0.3345, 0.0005], ["S", 0.3427, 0.3351, 0.1251], ["Mo", 0.8432, 0.0007, 0.063], ["S", 0.5102, 0.6678, 0.0009], ["S", 0.5101, 0.6673, 0.1257], ["Mo", 0.6772, 0.1676, 0.0625], ["S", 0.3439, 0.8332, 0.0023], ["S", 0.3433, 0.8339, 0.1259], ["Mo", 0.8434, 0.5024, 0.0622], ["S", 0.509, 0.1668, 0.0006], ["S", 0.5113, 0.1676, 0.1249], ["Mo", 0.0102, 0.8343, 0.0632], ["S", 0.6759, 0.5016, 0.0003], ["S", 0.677, 0.5014, 0.1251], ["Mo", 0.0103, 0.3349, 0.0627], ["S", 0.6762, 0.9998, 0.0006], ["S", 0.6773, 0.0019, 0.1254], ["O", 0.7932, 0.7802, 0.5673], ["Nb", 0.9071, 0.135, 0.7443], ["O", 0.0656, 0.1848, 0.3055], ["Nb", 0.2864, 0.6603, 0.3277], ["O", 0.461, 0.2951, 0.2311], ["Nb", 0.1997, 0.417, 0.6883], ["O", 0.4538, 0.816, 0.369], ["O", 0.6545, 0.7469, 0.3749], ["O", 0.0824, 0.1968, 0.5532], ["O", 0.1786, 0.5625, 0.7065], ["Nb", 0.5685, 0.7952, 0.4378], ["O", 0.4216, 0.1128, 0.4622], ["O", 0.6122, 0.2462, 0.2942], ["O", 0.8054, 0.9732, 0.6968], ["O", 0.776, 0.0077, 0.5428], ["O", 0.7871, 0.1035, 0.7964], ["Nb", 0.4968, 0.3478, 0.767], ["Nb", 0.7423, 0.9005, 0.6211], ["Nb", 0.6813, 0.5961, 0.5232], ["O", 0.1734, 0.9886, 0.6825], ["O", 0.0401, 0.0546, 0.4663], ["O", 0.6436, 0.7521, 0.4939], ["O", 0.9459, 0.7189, 0.6574], ["Mg", 0.3268, 0.0809, 0.5332], ["O", 0.3903, 0.4936, 0.7114], ["O", 0.5401, 0.5198, 0.4582], ["Mg", 0.7097, 0.3525, 0.3637], ["Nb", 0.8184, 0.5625, 0.6962], ["Nb", 0.4243, 0.9892, 0.4104], ["Nb", 0.5869, 0.6531, 0.7335], ["Nb", 0.8419, 0.4166, 0.5081], ["Nb", 0.2973, 0.859, 0.8201], ["O", 0.7785, 0.0402, 0.3317], ["O", 0.5799, 0.98, 0.2641], ["Nb", 0.3359, 0.7503, 0.5921], ["O", 0.2171, 0.7075, 0.5328], ["Mg", 0.0618, 0.5123, 0.7688], ["O", 0.5648, 0.5016, 0.5761], ["O", 0.1242, 0.1865, 0.6925], ["O", 0.7847, 0.5501, 0.3671], ["O", 0.1452, 0.9741, 0.5711], ["O", 0.014, 0.3153, 0.6414], ["O", 0.2001, 0.5421, 0.3888], ["O", 0.696, 0.226, 0.5587], ["O", 0.6074, 0.0979, 0.3851], ["Mg", 0.8546, 0.9165, 0.495], ["Nb", 0.83, 0.1591, 0.4011], ["Mg", 0.1331, 0.3983, 0.572], ["Nb", 0.1934, 0.6164, 0.4614], ["O", 0.2709, 0.5703, 0.6132], ["O", 0.535, 0.8323, 0.581], ["O", 0.3464, 0.3335, 0.3136], ["O", 0.342, 0.0355, 0.3519], ["O", 0.8508, 0.585, 0.5433], ["O", 0.6232, 0.7353, 0.6583], ["Nb", 0.1999, 0.1067, 0.7511], ["O", 0.2456, 0.0554, 0.2675], ["O", 0.0059, 0.0229, 0.7688], ["O", 0.8017, 0.2579, 0.4583], ["Mg", 0.6103, 0.853, 0.3155], ["O", 0.9464, 0.3975, 0.5627], ["O", 0.2553, 0.8032, 0.4296], ["Nb", 0.1476, 0.2402, 0.4738], ["Nb", 0.4188, 0.2162, 0.3024], ["Nb", 0.465, 0.3316, 0.4477], ["O", 0.95, 0.977, 0.6257], ["O", 0.2791, 0.8207, 0.6489], ["O", 0.8986, 0.5237, 0.7504], ["Nb", 0.8262, 0.2702, 0.6303], ["Mg", 0.1555, 0.8963, 0.3187], ["Nb", 0.8215, 0.7231, 0.3854], ["O", 0.9895, 0.5353, 0.4619], ["O", 0.0663, 0.3294, 0.7551], ["O", 0.6076, 0.463, 0.6989], ["O", 0.3593, 0.1798, 0.6069], ["Mg", 0.4545, 0.3791, 0.6392], ["O", 0.2618, 0.3435, 0.6211], ["O", 0.1737, 0.6753, 0.814], ["O", 0.5344, 0.9439, 0.4755], ["O", 0.452, 0.6852, 0.2825], ["O", 0.1929, 0.7433, 0.3041], ["O", 0.7848, 0.7105, 0.7345], ["O", 0.5962, 0.2699, 0.7889], ["O", 0.7883, 0.4136, 0.6456], ["O", 0.2, 0.4763, 0.294], ["Mg", 0.6318, 0.1289, 0.7555], ["O", 0.3905, 0.667, 0.4623], ["O", 0.1621, 0.4279, 0.4928], ["O", 0.8042, 0.2211, 0.7059], ["O", 0.8441, 0.2926, 0.3455], ["O", 0.7644, 0.9805, 0.4337], ["O", 0.5605, 0.5281, 0.7954], ["Nb", 0.1768, 0.3288, 0.3426], ["O", 0.2976, 0.9256, 0.8896], ["O", 0.4257, 0.9918, 0.5744], ["O", 0.5131, 0.3042, 0.3777], ["O", 0.3786, 0.226, 0.7083], ["O", 0.4221, 0.7604, 0.8648], ["Nb", 0.6181, 0.0316, 0.545], ["O", 0.9755, 0.8451, 0.3475], ["O", 0.2834, 0.3094, 0.4121], ["Mg", 0.9729, 0.7848, 0.5831], ["O", 0.3208, 0.2534, 0.504], ["O", 0.0317, 0.2506, 0.407], ["O", 0.5592, 0.7734, 0.7711], ["O", 0.2261, 0.9586, 0.7834], ["O", 0.6545, 0.3959, 0.4873], ["O", 0.4768, 0.9416, 0.7845], ["O", 0.5041, 0.0804, 0.6891], ["O", 0.3108, 0.2449, 0.802], ["O", 0.8498, 0.2188, 0.229], ["Nb", 0.7196, 0.146, 0.2865], ["Nb", 0.1425, 0.1308, 0.6125], ["O", 0.8534, 0.7455, 0.4582], ["Nb", 0.3532, 0.0248, 0.6496], ["O", 0.7012, 0.0609, 0.6247], ["Mg", 0.9434, 0.8818, 0.7006], ["H", 0.2157, 0.081, 0.2352], ["H", 0.5345, 0.2907, 0.2118], ["H", 0.9475, 0.2813, 0.2375], ["H", 0.4336, 0.6087, 0.259], ["H", 0.4884, 0.7581, 0.8389], ["H", 0.515, 0.8745, 0.7766], ["H", 0.3564, 0.6632, 0.8725], ["H", 0.3196, 0.8936, 0.9224]]}, "structure_after_r2scan": {"lattice_angstrom": [[11.0, 0.0, 0.0], [-5.5, 9.526, 0.0], [0.0, 0.0, 24.924]], "sites_fractional": [["Mo", 0.1971, 0.6943, 0.0633], ["S", 0.8647, 0.3617, 0.9997], ["S", 0.8645, 0.3629, 0.1247], ["Mo", 0.3643, 0.0282, 0.0634], ["S", 0.0319, 0.6959, 0.0002], ["S", 0.0302, 0.6942, 0.1258], ["Mo", 0.1979, 0.1955, 0.0628], ["S", 0.8647, 0.8614, 0.0005], ["S", 0.8642, 0.8615, 0.1258], ["Mo", 0.3643, 0.5285, 0.0628], ["S", 0.031, 0.1947, 0.0002], ["S", 0.0313, 0.1953, 0.1256], ["Mo", 0.5321, 0.8616, 0.0632], ["S", 0.1976, 0.5285, 0.0002], ["S", 0.1974, 0.5276, 0.1257], ["Mo", 0.5308, 0.3615, 0.0627], ["S", 0.1977, 0.0283, 0.0006], ["S", 0.1978, 0.0292, 0.1259], ["Mo", 0.6977, 0.6947, 0.063], ["S", 0.3643, 0.3619, 1.0], ["S", 0.3643, 0.3625, 0.1252], ["Mo", 0.8646, 0.0283, 0.063], ["S", 0.5316, 0.6952, 0.0003], ["S", 0.5311, 0.6946, 0.1259], ["Mo", 0.6985, 0.1948, 0.0624], ["S", 0.3647, 0.8609, 0.0016], ["S", 0.3647, 0.8612, 0.1261], ["Mo", 0.8644, 0.5287, 0.0623], ["S", 0.5305, 0.1942, 0.0002], ["S", 0.5329, 0.195, 0.1249], ["Mo", 0.0312, 0.8616, 0.0632], ["S", 0.6972, 0.5283, 0.0], ["S", 0.6977, 0.5276, 0.1254], ["Mo", 0.031, 0.3616, 0.0627], ["S", 0.6981, 0.0276, 0.0], ["S", 0.6982, 0.0284, 0.1255], ["O", 0.7909, 0.7748, 0.566], ["Nb", 0.8993, 0.1274, 0.744], ["O", 0.0512, 0.1788, 0.3064], ["Nb", 0.2794, 0.6531, 0.3287], ["O", 0.4519, 0.2876, 0.2314], ["Nb", 0.1956, 0.4115, 0.6896], ["O", 0.4479, 0.8108, 0.3696], ["O", 0.6487, 0.7397, 0.3758], ["O", 0.072, 0.1896, 0.5537], ["O", 0.2056, 0.5663, 0.7176], ["Nb", 0.56, 0.7876, 0.4381], ["O", 0.4117, 0.1044, 0.4621], ["O", 0.6017, 0.2332, 0.294], ["O", 0.7959, 0.9626, 0.6966], ["O", 0.7625, 0.9938, 0.5423], ["O", 0.7781, 0.0913, 0.7961], ["Nb", 0.4915, 0.334, 0.765], ["Nb", 0.7354, 0.8916, 0.6207], ["Nb", 0.6761, 0.5889, 0.5218], ["O", 0.159, 0.9802, 0.6812], ["O", 0.0332, 0.0489, 0.4673], ["O", 0.6359, 0.7422, 0.4935], ["O", 0.9378, 0.709, 0.6552], ["Mg", 0.3205, 0.0751, 0.5339], ["O", 0.3918, 0.4718, 0.7069], ["O", 0.5375, 0.5126, 0.4563], ["Mg", 0.6988, 0.3375, 0.3643], ["Nb", 0.8164, 0.5544, 0.696], ["Nb", 0.4154, 0.9815, 0.4102], ["Nb", 0.5809, 0.6391, 0.732], ["Nb", 0.8304, 0.4047, 0.508], ["Nb", 0.292, 0.854, 0.8209], ["O", 0.7693, 0.0317, 0.3313], ["O", 0.573, 0.9703, 0.2632], ["Nb", 0.3254, 0.7454, 0.5961], ["O", 0.2109, 0.6997, 0.5349], ["Mg", 0.0662, 0.5085, 0.7732], ["O", 0.558, 0.4981, 0.5746], ["O", 0.1227, 0.1843, 0.6931], ["O", 0.7731, 0.5357, 0.3687], ["O", 0.1378, 0.9694, 0.5704], ["O", 0.0144, 0.324, 0.6446], ["O", 0.1925, 0.5362, 0.3897], ["O", 0.6865, 0.2172, 0.5577], ["O", 0.5993, 0.0919, 0.3858], ["Mg", 0.8471, 0.9083, 0.4949], ["Nb", 0.8234, 0.151, 0.3997], ["Mg", 0.1285, 0.3931, 0.5734], ["Nb", 0.1849, 0.6103, 0.4628], ["O", 0.2603, 0.5656, 0.6182], ["O", 0.5242, 0.825, 0.5847], ["O", 0.3322, 0.3174, 0.3136], ["O", 0.3304, 0.0241, 0.352], ["O", 0.8454, 0.5757, 0.5426], ["O", 0.6223, 0.7215, 0.6566], ["Nb", 0.1898, 0.0937, 0.7506], ["O", 0.2388, 0.0431, 0.266], ["O", 0.9961, 0.0126, 0.7672], ["O", 0.7947, 0.2556, 0.4552], ["Mg", 0.6034, 0.8442, 0.3154], ["O", 0.9372, 0.3806, 0.5618], ["O", 0.2482, 0.7954, 0.4307], ["Nb", 0.1405, 0.2346, 0.475], ["Nb", 0.4089, 0.2048, 0.3021], ["Nb", 0.455, 0.3231, 0.447], ["O", 0.9426, 0.9747, 0.6253], ["O", 0.2706, 0.8195, 0.6517], ["O", 0.905, 0.5175, 0.7476], ["Nb", 0.8217, 0.2649, 0.6293], ["Mg", 0.1456, 0.8853, 0.3172], ["Nb", 0.8119, 0.7103, 0.3856], ["O", 0.9843, 0.5284, 0.463], ["O", 0.0586, 0.3218, 0.7557], ["O", 0.6052, 0.4476, 0.6979], ["O", 0.3543, 0.1763, 0.6072], ["Mg", 0.4485, 0.3804, 0.638], ["O", 0.2542, 0.3372, 0.6196], ["O", 0.1673, 0.6702, 0.8214], ["O", 0.5261, 0.9361, 0.4765], ["O", 0.4455, 0.6751, 0.2843], ["O", 0.1864, 0.7347, 0.3038], ["O", 0.7805, 0.6983, 0.7345], ["O", 0.5893, 0.2559, 0.7885], ["O", 0.7811, 0.4047, 0.6439], ["O", 0.1948, 0.4692, 0.2945], ["Mg", 0.6248, 0.115, 0.754], ["O", 0.3838, 0.6583, 0.4627], ["O", 0.1573, 0.4228, 0.4943], ["O", 0.8004, 0.213, 0.7055], ["O", 0.8362, 0.2824, 0.3437], ["O", 0.7564, 0.975, 0.4339], ["O", 0.5559, 0.5144, 0.7935], ["Nb", 0.1677, 0.3218, 0.343], ["O", 0.313, 0.9446, 0.8871], ["O", 0.4178, 0.986, 0.5759], ["O", 0.5014, 0.292, 0.3772], ["O", 0.3738, 0.1983, 0.7079], ["O", 0.43, 0.768, 0.8666], ["Nb", 0.6062, 0.021, 0.546], ["O", 0.9649, 0.8308, 0.3468], ["O", 0.2765, 0.3042, 0.4128], ["Mg", 0.9695, 0.7755, 0.5807], ["O", 0.3146, 0.2477, 0.5047], ["O", 0.0244, 0.244, 0.4081], ["O", 0.5443, 0.756, 0.7676], ["O", 0.2135, 0.9436, 0.7821], ["O", 0.6463, 0.3864, 0.4877], ["O", 0.4633, 0.9266, 0.7802], ["O", 0.5098, 0.074, 0.6858], ["O", 0.3042, 0.2377, 0.799], ["O", 0.8436, 0.2141, 0.2272], ["Nb", 0.7127, 0.1376, 0.2847], ["Nb", 0.1362, 0.1244, 0.6127], ["O", 0.8478, 0.7371, 0.4582], ["Nb", 0.3514, 0.0271, 0.6523], ["O", 0.7005, 0.0566, 0.6242], ["Mg", 0.9346, 0.8717, 0.699], ["H", 0.2138, 0.0686, 0.2325], ["H", 0.5202, 0.2747, 0.2116], ["H", 0.9419, 0.2718, 0.2367], ["H", 0.4264, 0.5934, 0.2638], ["H", 0.4964, 0.7646, 0.8412], ["H", 0.4967, 0.8559, 0.7717], ["H", 0.3746, 0.6734, 0.8801], ["H", 0.3342, 0.9158, 0.921]]}, "definitions": "The barrier for holes is the channel's valence edge less the insulator's, and that for electrons is the insulator's conduction edge less the channel's. By our own rule, the glass's valence edge passes over one filled level for every 20 anions, which in oxides usually puts it 0.2 to 0.7 eV under the highest, and with nitrogen can put it further. Its conduction edge passes over up to as many empty levels that are spread over fewer than ten atoms.", "run_times": ["r²SCAN and HSE06 on the channel in our DFT code, 2 runs (3 to 12 atoms): 8 to 30 s each on 16 vCPUs (AMD EPYC, Intel Xeon).", "melt, quench and vibrations of the glass with PET-MAD, 6 runs (104 atoms): 2,151 to 2,569 s each on 4 vCPUs (AMD EPYC).", "r²SCAN relaxation of the glass in our DFT code, 6 runs (104 atoms): 253 to 961 s each on 16 vCPUs (AMD EPYC, Intel Xeon).", "levels of the glass in our DFT code, once with HSE06 and twice with dielectric-dependent PBE0, 6 runs (104 atoms): 271 to 392 s each on 16 vCPUs (AMD EPYC).", "melt and quench of the film with PET-MAD, 16 runs (125 atoms): 2,096 to 6,480 s each on 4 vCPUs (AMD EPYC).", "relaxation of the sheet on the film with PET-MAD and D3, 16 runs (161 atoms): 483 to 1,402 s each on 4 vCPUs (AMD EPYC).", "r²SCAN+rVV10 relaxation of the stack in our DFT code, 16 runs (161 atoms): 61 to 208 s each on 16 vCPUs (AMD EPYC, Intel Xeon)."]}